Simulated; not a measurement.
{"material": "PdCu on AlN(0001)", "family": "contacts to nitride semiconductors", "design": {"semiconductor": "AlN", "face": "(0001)", "contact": "PdCu"}, "name": "PdCu on AlN(0001)", "semiconductor": "AlN", "semiconductor_face": "(0001)", "contact": "PdCu", "contact_structure": "relaxed from COD 9008813", "contact_space_group": "Pm-3m", "spin": "none, so any magnetic order is left out", "terminating_element": null, "segregated_element": null, "method": "Periodic cells of alternating semiconductor and contact, each with two interfaces and its own orientation of the contact, which takes the strain. The learned potential PET-MAD chose each cell's endings and arrangement. Our DFT code then relaxed all but the semiconductor's middle in r²SCAN (PAW, 480 eV). A barrier joins r²SCAN's Fermi level to the bulk's HSE06 band edges through the electrostatic potential in that middle, with spin–orbit coupling in the valence edge. It is the named face's, and the interface energy is the mean of that face's and the opposite one's. The interface energy is against the bulk semiconductor and the strained contact, whose strain energy is the learned potential's, at the chemical potentials given, which are in the middle of any range that is left free, and against the pure element for any added atoms. That with no reservoir has each cell at the potentials that favour it least, of those that the two crystals allow. A relaxation has settled once its forces are under 0.12 eV/Å and the next step promises under 0.03 eV, or once they are under 0.35 eV/Å and two steps have gained under 0.03 eV.", "check_against_measurements": {"summary": "This method failed its comparison with measurements on such contacts. Against published electron barriers of 13 contacts on GaN and AlN, it was 1.16 eV off (root mean square), though studies of n-type and p-type layers differ by more than that among themselves. Within one study, the difference between two contacts was 1.00 eV off, which is worse than the 0.42 eV of predicting none. AlGaN₂, BN, most compounds and interface energies are unchecked. That comparison came before the search was made to favour stoichiometric faces, and a rerun of most of its cases was still worse than predicting none. The calculated gaps of GaN and AlN are 3.15 and 5.61 eV, against a measured 3.43 (Liu et al., MRS Proceedings) and 6.02 (Physical Review B 82, 075208, 2010). So these values are this method's, and aren't known to be a real contact's.", "properties": {}}, "notes": ["with one cell, the barrier is that of the arrangement found, and another search could give a different one", "on this polar face the barrier is rough, as the potential's slope in the semiconductor's middle is followed in a straight line to the face", "every interface is clean and at 0 K; the search lets the outer 3 to 4 Å of each crystal mix, which for a reactive metal can take up most or all of the contact, as that may be only 11 Å thick", "the search is short and can miss the lowest arrangement, and the barriers have no image lowering or band bending", "the k-mesh is shifted to leave out the zone's centre, so states at a band's very edge aren't sampled; a negative barrier means that the Fermi level lies in the band, and its size is rough", "VASP supplied the band edges' small steps from the k-mesh to the true extrema, and the spin–orbit shift", "in choosing the cells, any more or less N than a stoichiometric face has was priced at whichever end of the semiconductor's range of chemical potentials favours it least", "the search could add or remove outer atoms, so the element that meets the contact needn't be the one that usually ends this face"], "electron_barrier_eV": 2.29, "hole_barrier_eV": 3.32, "hse06_band_gap_eV": 5.61, "interface_energy_J_per_m2": 2.36, "interface_energy_with_no_reservoir_J_per_m2": 2.41, "values_are": "means over the cells", "cells_without_a_result": 0, "barrier_standard_error_eV": 0.27, "barrier_standard_error_is": "from the 0.27 eV by which such a contact's cells usually scatter", "chemical_potentials_against_the_elements_eV": {"Al": -1.63, "N": -1.63, "Pd": -0.13, "Cu": -0.13}, "cells": [{"contact_face": "(111)", "contact_strains_percent": [-2.5, -2.5], "area_angstrom2": 58.5, "formula": "Al63Cu27N63Pd30", "electron_barrier_eV": 2.29, "hole_barrier_eV": 3.32, "interface_energy_J_per_m2": 2.36, "rough_electron_barrier_at_the_opposite_face_eV": 4.09, "k_mesh": [4, 4, 1], "largest_force_eV_per_angstrom": 0.115, "relaxation_settled": true, "thickest_mixed_layer_angstrom": 0.0, "contact_atoms": 57, "contact_atoms_over_3.6_angstrom_from_the_semiconductors": 37, "structure_from_the_learned_potential": {"lattice_angstrom": [[-1.553, 8.069, 0.0], [-6.212, -5.38, 0.0], [3.244, 2.72, 35.77]], "species": ["Pd", "Pd", "Pd", "Pd", "Cu", "Cu", "Cu", "Cu", "Pd", "Pd", "Pd", "Cu", "Pd", "Cu", "Cu", "N", "N", "N", "N", "N", "N", "N", "Al", "Al", "Al", "Al", "Al", "Al", "Al", "N", "N", "N", "N", "N", "N", "N", "Al", "Al", "Al", "Al", "Al", "Al", "Al", "N", "N", "N", "N", "N", "N", "N", "Al", "Al", "Al", "Al", "Al", "Al", "Al", "N", "N", "N", "N", "N", "N", "N", "Al", "Al", "Al", "Al", "Al", "Al", "Al", "N", "N", "N", "N", "N", "N", "N", "Al", "Al", "Al", "Al", "Al", "Al", "Al", "N", "N", "N", "N", "N", "N", "N", "Al", "Al", "Al", "Al", "Al", "Al", "Al", "N", "N", "N", "N", "N", "N", "N", "Al", "Al", "Al", "Al", "Al", "Al", "Al", "N", "N", "N", "N", "N", "N", "N", "Al", "Al", "Al", "Al", "Al", "Al", "Al", "N", "N", "N", "N", "N", "N", "N", "Al", "Al", "Al", "Al", "Al", "Al", "Al", "Pd", "Pd", "Pd", "Pd", "Pd", "Pd", "Cu", "Cu", "Cu", "Cu", "Pd", "Pd", "Pd", "Pd", "Cu", "Cu", "Cu", "Cu", "Pd", "Pd", "Pd", "Pd", "Cu", "Cu", "Cu", "Cu", "Pd", "Pd", "Pd", "Pd", "Cu", "Cu", "Cu", "Cu", "Pd", "Pd", "Pd", "Pd", "Cu", "Cu", "Cu", "Cu"], "cartesian_positions_angstrom": [[-1.604, 2.639, -14.51], [-4.709, -0.001, -14.439], [-5.457, 3.888, -14.277], [-2.216, 6.672, -14.233], [-3.11, -1.831, -13.637], [-7.021, -0.664, -13.351], [-3.793, 2.191, -13.324], [-6.288, -4.415, -13.375], [-5.146, -2.347, -12.323], [-2.528, 0.194, -12.322], [-3.193, 4.709, -12.344], [-1.557, 2.643, -12.047], [-5.448, 0.59, -11.986], [-5.488, 3.207, -11.878], [-1.584, 7.153, -11.886], [-4.68, -2.694, -10.232], [-3.1, 5.358, -10.248], [-3.086, 0.008, -10.224], [-1.546, 8.026, -10.156], [-4.703, 2.702, -10.16], [-1.557, 2.682, -10.168], [-6.188, 0.024, -10.103], [-4.634, -0.907, -9.687], [-6.214, -3.613, -9.69], [-4.66, 4.507, -9.679], [-3.129, 1.796, -9.692], [-1.566, -0.92, -9.675], [-1.549, 4.485, -9.693], [-6.217, 1.799, -9.558], [-4.647, -0.905, -7.76], [-4.659, 4.492, -7.759], [-6.209, -3.594, -7.763], [-3.116, 1.792, -7.765], [-1.559, -0.907, -7.755], [-1.552, 4.485, -7.765], [-6.212, 1.796, -7.682], [-1.554, 2.687, -7.196], [-4.661, -2.692, -7.178], [-3.106, -0.0, -7.179], [-6.206, -0.012, -7.176], [-3.103, 5.376, -7.174], [-4.652, 2.7, -7.167], [-0.013, 0.0, -7.167], [-4.659, -2.692, -5.268], [-6.211, -0.008, -5.266], [-3.106, -0.001, -5.27], [-4.654, 2.693, -5.262], [-0.007, 0.0, -5.262], [-1.553, 2.688, -5.279], [-3.106, 5.378, -5.268], [-6.214, -3.587, -4.687], [-1.553, 4.48, -4.688], [-4.658, -0.899, -4.686], [-6.212, 1.791, -4.693], [-1.555, -0.898, -4.684], [-3.104, 1.793, -4.687], [-4.659, 4.483, -4.684], [-6.212, -3.586, -2.781], [-1.553, 4.483, -2.781], [-4.659, -0.897, -2.781], [-6.212, 1.793, -2.781], [-1.553, -0.897, -2.781], [-3.106, 1.793, -2.781], [-4.659, 4.483, -2.781], [-4.659, -2.69, -2.193], [-6.212, 0.0, -2.193], [-3.106, 0.0, -2.193], [-4.659, 2.69, -2.193], [0.0, 0.0, -2.193], [-1.553, 2.69, -2.193], [-3.106, 5.38, -2.193], [-4.659, -2.69, -0.294], [-6.212, 0.0, -0.294], [-3.106, 0.0, -0.294], [-4.659, 2.69, -0.294], [0.0, 0.0, -0.294], [-1.553, 2.69, -0.294], [-3.106, 5.38, -0.294], [-6.212, -3.586, 0.294], [-1.553, 4.483, 0.294], [-4.659, -0.897, 0.294], [-6.212, 1.793, 0.294], [-1.553, -0.897, 0.294], [-3.106, 1.793, 0.294], [-4.659, 4.483, 0.294], [-6.212, -3.586, 2.193], [-1.553, 4.483, 2.193], [-4.659, -0.897, 2.193], [-6.212, 1.793, 2.193], [-1.553, -0.897, 2.193], [-3.106, 1.793, 2.193], [-4.659, 4.483, 2.193], [-4.659, -2.69, 2.781], [-6.212, 0.0, 2.781], [-3.106, 0.0, 2.781], [-4.659, 2.69, 2.781], [0.0, 0.0, 2.781], [-1.553, 2.69, 2.781], [-3.106, 5.38, 2.781], [-4.658, -2.689, 4.686], [-6.213, 0.001, 4.695], [-3.107, -0.002, 4.685], [-4.658, 2.689, 4.695], [-0.0, 0.001, 4.694], [-1.553, 2.689, 4.692], [-3.106, 5.381, 4.686], [-6.208, -3.582, 5.262], [-1.559, 4.484, 5.261], [-4.658, -0.898, 5.262], [-6.212, 1.794, 5.263], [-1.557, -0.896, 5.262], [-3.104, 1.787, 5.263], [-4.658, 4.486, 5.262], [-1.557, -0.892, 7.176], [-4.654, 4.486, 7.177], [-6.204, -3.574, 7.177], [-1.566, 4.487, 7.178], [-4.659, -0.899, 7.176], [-6.212, 1.796, 7.192], [-3.099, 1.778, 7.181], [-0.012, 0.015, 7.722], [-4.64, 2.694, 7.72], [-6.216, -0.012, 7.72], [-1.552, 2.691, 7.731], [-4.647, -2.686, 7.754], [-3.114, 5.394, 7.757], [-3.111, -0.015, 7.766], [-0.021, 0.026, 9.647], [-4.624, 2.689, 9.648], [-6.223, -0.026, 9.647], [-1.552, 2.693, 9.658], [-4.624, -2.686, 9.69], [-3.131, 5.416, 9.694], [-3.124, -0.044, 9.71], [-6.211, 1.797, 10.101], [-3.047, 1.749, 10.262], [-6.207, -3.521, 10.263], [-1.611, 4.462, 10.254], [-4.69, -0.904, 10.349], [-4.653, 4.469, 10.329], [-1.54, -0.872, 10.367], [-4.572, 2.289, 12.083], [-6.711, 0.241, 12.092], [-7.3, 3.021, 12.097], [-3.205, 4.709, 12.475], [-5.337, -2.186, 12.537], [-2.294, 0.451, 12.541], [-1.582, 2.839, 13.043], [-4.628, 0.118, 13.489], [-2.285, 6.764, 13.649], [-5.436, 4.108, 13.65], [-3.122, -1.671, 14.236], [-6.335, -4.254, 14.488], [-3.668, 2.302, 14.534], [-6.961, -0.563, 14.558], [-6.189, 1.875, 14.462], [-3.163, 4.656, 15.208], [-5.269, -2.211, 15.444], [-2.294, 0.382, 15.447], [-4.746, 0.201, 16.065], [-1.538, 2.775, 16.143], [-5.391, 3.889, 16.207], [-2.083, 6.751, 16.2], [-3.749, 2.207, 17.198], [-6.877, -0.494, 17.214], [-3.084, -1.707, 16.857], [-6.2, -4.391, 17.042], [-5.281, -2.282, 18.049], [-2.203, 0.386, 18.052], [-6.159, 1.846, 17.944], [-3.101, 4.564, 17.821], [-4.589, 0.029, 18.638], [-1.513, 2.76, 18.72], [-5.288, 3.988, 18.916], [-2.194, 6.648, 18.88], [-6.148, -4.469, 19.612], [-3.034, -1.757, 19.678], [-6.81, -0.483, 19.785], [-3.758, 2.16, 19.775], [-5.274, -2.352, 20.767], [-2.162, 0.394, 20.786], [-6.144, 1.853, 20.684], [-3.003, 4.488, 20.442]]}, "structure_relaxed_in_r2scan": {"lattice_angstrom": [[-1.553, 8.069, 0.0], [-6.212, -5.38, 0.0], [3.18, 2.701, 35.75]], "species": ["Pd", "Pd", "Pd", "Pd", "Cu", "Cu", "Cu", "Cu", "Pd", "Pd", "Pd", "Cu", "Pd", "Cu", "Cu", "N", "N", "N", "N", "N", "N", "N", "Al", "Al", "Al", "Al", "Al", "Al", "Al", "N", "N", "N", "N", "N", "N", "N", "Al", "Al", "Al", "Al", "Al", "Al", "Al", "N", "N", "N", "N", "N", "N", "N", "Al", "Al", "Al", "Al", "Al", "Al", "Al", "N", "N", "N", "N", "N", "N", "N", "Al", "Al", "Al", "Al", "Al", "Al", "Al", "N", "N", "N", "N", "N", "N", "N", "Al", "Al", "Al", "Al", "Al", "Al", "Al", "N", "N", "N", "N", "N", "N", "N", "Al", "Al", "Al", "Al", "Al", "Al", "Al", "N", "N", "N", "N", "N", "N", "N", "Al", "Al", "Al", "Al", "Al", "Al", "Al", "N", "N", "N", "N", "N", "N", "N", "Al", "Al", "Al", "Al", "Al", "Al", "Al", "N", "N", "N", "N", "N", "N", "N", "Al", "Al", "Al", "Al", "Al", "Al", "Al", "Pd", "Pd", "Pd", "Pd", "Pd", "Pd", "Cu", "Cu", "Cu", "Cu", "Pd", "Pd", "Pd", "Pd", "Cu", "Cu", "Cu", "Cu", "Pd", "Pd", "Pd", "Pd", "Cu", "Cu", "Cu", "Cu", "Pd", "Pd", "Pd", "Pd", "Cu", "Cu", "Cu", "Cu", "Pd", "Pd", "Pd", "Pd", "Cu", "Cu", "Cu", "Cu"], "cartesian_positions_angstrom": [[-1.569, 2.697, -14.456], [-4.66, 0.009, -14.372], [-5.427, 3.949, -14.258], [-2.26, 6.708, -14.228], [-3.104, -1.817, -13.555], [-6.983, -0.548, -13.352], [-3.786, 2.223, -13.33], [-6.252, -4.412, -13.407], [-5.186, -2.313, -12.315], [-2.429, 0.241, -12.323], [-3.158, 4.688, -12.343], [-1.53, 2.669, -12.031], [-5.358, 0.618, -11.93], [-5.5, 3.233, -11.879], [-1.527, 7.154, -11.904], [-4.685, -2.703, -10.24], [-3.102, 5.353, -10.261], [-3.102, 0.011, -10.25], [-1.554, 8.016, -10.161], [-4.716, 2.697, -10.164], [-1.56, 2.681, -10.163], [-6.185, 0.023, -10.108], [-4.635, -0.92, -9.677], [-6.218, -3.623, -9.685], [-4.663, 4.506, -9.678], [-3.139, 1.796, -9.693], [-1.579, -0.922, -9.686], [-1.549, 4.487, -9.69], [-6.227, 1.798, -9.541], [-4.651, -0.909, -7.759], [-4.662, 4.488, -7.763], [-6.214, -3.601, -7.763], [-3.12, 1.79, -7.768], [-1.569, -0.91, -7.765], [-1.552, 4.485, -7.766], [-6.218, 1.793, -7.674], [-1.558, 2.685, -7.195], [-4.665, -2.699, -7.175], [-3.111, -0.002, -7.176], [-6.208, -0.016, -7.165], [-3.107, 5.376, -7.174], [-4.655, 2.697, -7.161], [-0.021, -0.005, -7.161], [-4.662, -2.695, -5.268], [-6.212, -0.01, -5.262], [-3.109, -0.001, -5.269], [-4.656, 2.693, -5.26], [-0.011, -0.002, -5.259], [-1.556, 2.687, -5.28], [-3.107, 5.377, -5.268], [-6.217, -3.588, -4.687], [-1.555, 4.478, -4.687], [-4.659, -0.901, -4.685], [-6.214, 1.79, -4.692], [-1.558, -0.899, -4.683], [-3.105, 1.792, -4.686], [-4.66, 4.483, -4.683], [-6.212, -3.586, -2.781], [-1.553, 4.483, -2.781], [-4.659, -0.897, -2.781], [-6.212, 1.793, -2.781], [-1.553, -0.897, -2.781], [-3.106, 1.793, -2.781], [-4.659, 4.483, -2.781], [-4.659, -2.69, -2.193], [-6.212, 0.0, -2.193], [-3.106, 0.0, -2.193], [-4.659, 2.69, -2.193], [0.0, 0.0, -2.193], [-1.553, 2.69, -2.193], [-3.106, 5.38, -2.193], [-4.659, -2.69, -0.294], [-6.212, 0.0, -0.294], [-3.106, 0.0, -0.294], [-4.659, 2.69, -0.294], [0.0, 0.0, -0.294], [-1.553, 2.69, -0.294], [-3.106, 5.38, -0.294], [-6.212, -3.586, 0.294], [-1.553, 4.483, 0.294], [-4.659, -0.897, 0.294], [-6.212, 1.793, 0.294], [-1.553, -0.897, 0.294], [-3.106, 1.793, 0.294], [-4.659, 4.483, 0.294], [-6.212, -3.586, 2.193], [-1.553, 4.483, 2.193], [-4.659, -0.897, 2.193], [-6.212, 1.793, 2.193], [-1.553, -0.897, 2.193], [-3.106, 1.793, 2.193], [-4.659, 4.483, 2.193], [-4.659, -2.69, 2.781], [-6.212, 0.0, 2.781], [-3.106, 0.0, 2.781], [-4.659, 2.69, 2.781], [0.0, 0.0, 2.781], [-1.553, 2.69, 2.781], [-3.106, 5.38, 2.781], [-4.655, -2.69, 4.685], [-6.212, -0.001, 4.693], [-3.105, -0.001, 4.684], [-4.655, 2.688, 4.693], [0.002, 0.002, 4.692], [-1.551, 2.69, 4.69], [-3.104, 5.381, 4.685], [-6.206, -3.581, 5.264], [-1.558, 4.483, 5.264], [-4.654, -0.899, 5.261], [-6.21, 1.794, 5.264], [-1.554, -0.896, 5.262], [-3.1, 1.786, 5.265], [-4.655, 4.486, 5.262], [-1.554, -0.893, 7.168], [-4.648, 4.485, 7.169], [-6.2, -3.574, 7.174], [-1.564, 4.484, 7.176], [-4.654, -0.903, 7.168], [-6.207, 1.794, 7.183], [-3.094, 1.778, 7.177], [-0.008, 0.011, 7.728], [-4.638, 2.694, 7.727], [-6.21, -0.015, 7.724], [-1.548, 2.689, 7.748], [-4.64, -2.689, 7.765], [-3.11, 5.394, 7.766], [-3.108, -0.017, 7.772], [-0.014, 0.02, 9.634], [-4.621, 2.693, 9.633], [-6.209, -0.026, 9.629], [-1.544, 2.69, 9.659], [-4.612, -2.695, 9.68], [-3.116, 5.421, 9.684], [-3.125, -0.042, 9.692], [-6.204, 1.794, 10.119], [-3.05, 1.746, 10.273], [-6.192, -3.531, 10.276], [-1.597, 4.468, 10.263], [-4.685, -0.912, 10.352], [-4.631, 4.466, 10.34], [-1.538, -0.864, 10.364], [-4.564, 2.26, 12.106], [-6.714, 0.238, 12.106], [-7.276, 3.032, 12.121], [-3.2, 4.669, 12.525], [-5.326, -2.166, 12.562], [-2.276, 0.441, 12.563], [-1.56, 2.82, 13.002], [-4.633, 0.125, 13.532], [-2.252, 6.754, 13.654], [-5.438, 4.084, 13.663], [-3.098, -1.679, 14.23], [-6.334, -4.255, 14.503], [-3.649, 2.308, 14.538], [-6.976, -0.577, 14.56], [-6.185, 1.872, 14.65], [-3.165, 4.639, 15.273], [-5.263, -2.204, 15.413], [-2.294, 0.391, 15.437], [-4.721, 0.178, 16.095], [-1.521, 2.772, 16.199], [-5.409, 3.907, 16.219], [-2.112, 6.755, 16.205], [-3.761, 2.228, 17.184], [-6.889, -0.467, 17.211], [-3.08, -1.735, 16.886], [-6.209, -4.413, 17.075], [-5.313, -2.267, 18.021], [-2.243, 0.393, 18.042], [-6.157, 1.853, 17.967], [-3.089, 4.561, 17.889], [-4.62, 0.028, 18.693], [-1.517, 2.741, 18.765], [-5.314, 4.024, 18.898], [-2.216, 6.69, 18.876], [-6.152, -4.454, 19.65], [-3.043, -1.757, 19.689], [-6.882, -0.469, 19.786], [-3.792, 2.2, 19.772], [-5.324, -2.29, 20.728], [-2.205, 0.415, 20.76], [-6.173, 1.845, 20.667], [-3.045, 4.492, 20.547]]}}], "notes_on_the_results": {"notes": ["the search could add or remove atoms at the chemical potentials given, as if from a reservoir, and the interface energy includes what that gained; had the two crystals been their only source, with pure elements left over, the same cells would give 2.41 J/m², or less if those elements reacted in turn"]}, "run_times": ["structure search with the learned potential PET-MAD (183 atoms): 565 s on 16 vCPUs (Intel Xeon).", "r²SCAN relaxation in our DFT code (183 atoms): 208 s on 16 vCPUs (AMD EPYC).", "r²SCAN single point in our DFT code (183 atoms): 1,649 s on 16 vCPUs (AMD EPYC)."]}